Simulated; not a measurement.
{"material": "amorphous Al₇₆Ti₂₄ oxide", "family": "optical oxide films and glasses", "design": {"base": "Al", "second": "Ti", "second_percent": 24, "third": null, "third_percent": 0, "fourth": null, "fourth_percent": 0}, "nominal_atomic_percent": {"Al": 29.01, "O": 61.83, "Ti": 9.16}, "method": "One cell of this glass, which learned potentials quenched from the melt and DFT then relaxed. One cell's values scatter about the glass's. Springs kept the hot anions from pairing. So fast a quench leaves more disorder than a real glass has, and the composition may really crystallise or unmix. VASP then calculated the cells in r²SCAN+rVV10 at one k-point, without spin. A cell counts as relaxed if no force is over 0.15 eV/Å. A learned potential proposes how the ions follow a strain or a field, and directions in which it slides are pinned. That can leave one cell's modulus a fifth too high. The moduli are Voigt's averages, an upper bound. Neighbours are counted within 1.32 times the cation's usual distance to its three nearest anions, and their means are over the cations. The mean bond length averages each kind of bond's median. The formation energy is from the elements' crystals and molecules, whose runs had their own cutoff and k-meshes, with no correction. The electrons' responses are plain r²SCAN's. The spectrum is of independent electrons on a finer mesh, with the empty bands raised by HSE06's shift. Tauc's line is fitted where α is 30,000 to 200,000 per cm, and no gap is given where it ends well below the cells' lowest transitions. The index is at 633 nm, from ε∞ in a finite field, with that spectrum's dispersion.", "check_against_measurements": {"summary": "Against measurements on dense films and bulk glasses of oxides and oxynitrides, this method's mean error, and its root-mean-square error in a change, were: density 1% low and 5% (45 cases); Young's modulus 18% low and 21% (29 cases); index 1% high and 3% (34 cases); dielectric constant κ 3% low and 37% (76 cases); Tauc gap 13% low and 23% (31 cases, and 1 with no value). Over amorphous materials of all sorts, they were 1% high and 2% for 50 bond lengths, and 1% high and 13% for 53 coordination numbers. No formation energy or thermal conductivity was compared.", "properties": {"density": {"bar": "met", "least_change_taken_as_resolved": "12%"}, "Young's modulus": {"bar": "missed, with an error in a change of 21% (23% among films), against a bar of 11% and 64% for predicting no change", "least_change_taken_as_resolved": "26%"}, "refractive index": {"bar": "missed, with an error in a change of 4.1% among films, against a bar of 3.5% and 19% for predicting no change", "least_change_taken_as_resolved": "7%"}, "dielectric constant κ": {"bar": "missed, with an error in a change of 37% (45% among films), against a bar of 15% and 90% for predicting no change", "least_change_taken_as_resolved": "57%"}, "Tauc gap": {"bar": "missed, with an error in a change of 23%, against a bar of 9% and 39% for predicting no change", "least_change_taken_as_resolved": "26%"}, "mean bond length": {"bar": "missed, with an error in a change of 2.7% among films, against a bar of 2% and 22% for predicting no change", "least_change_taken_as_resolved": "4%"}, "mean coordination number": {"bar": "missed, with an error in a change of 13% (15% among films), against a bar of 10% and 69% for predicting no change", "least_change_taken_as_resolved": "17%"}}}, "atoms_in_the_cell": {"Al": 28, "O": 60, "Ti": 9}, "density_g_per_cm3": 3.469, "youngs_modulus_gpa": 166.054, "mean_coordination": 5.054, "mean_bond_length_angstrom": 1.857, "formation_energy_ev_per_atom": -3.246, "static_dielectric_constant": 12.415, "refractive_index": 1.888, "tauc_gap_ev": 4.46, "bulk_modulus_gpa": 139.016, "shear_modulus_gpa": 63.822, "electronic_dielectric_constant": 3.451, "hse06_gap_between_levels_at_gamma_ev": 4.411, "failures": [], "structure_from_the_learned_potential": {"cubic_cell_side_angstrom": 10.122, "positions_angstrom": {"Al": [[2.442, 5.446, 2.885], [9.749, 1.843, 0.986], [0.341, 7.7, 4.15], [2.401, 9.027, 3.716], [3.593, 6.644, 0.295], [4.54, 7.924, 6.857], [8.159, 9.846, 4.991], [6.196, 5.383, 6.158], [1.825, 4.159, 10.036], [5.975, 7.009, 1.522], [7.152, 7.569, 4.103], [5.515, 4.792, 3.602], [2.731, 1.024, 10.0], [9.076, 2.248, 5.143], [7.808, 0.973, 7.881], [0.384, 4.592, 5.236], [9.0, 6.364, 6.6], [4.396, 1.214, 7.054], [0.373, 9.359, 1.156], [5.022, 10.006, 4.722], [7.398, 3.347, 0.186], [9.441, 3.324, 8.034], [6.11, 2.269, 4.156], [6.581, 6.48, 8.947], [4.725, 4.161, 8.935], [4.95, 9.518, 2.001], [3.18, 6.171, 5.293], [5.368, 9.744, 8.925]], "O": [[1.038, 0.677, 0.355], [5.019, 1.555, 5.355], [10.019, 6.283, 5.061], [9.493, 4.679, 6.898], [1.167, 4.408, 3.49], [4.402, 7.838, 1.323], [3.026, 4.996, 8.786], [3.089, 2.771, 0.109], [3.168, 2.885, 2.719], [8.793, 8.368, 4.092], [8.256, 9.591, 6.803], [5.664, 3.108, 0.011], [0.276, 7.34, 7.409], [6.654, 8.557, 2.358], [9.009, 3.834, 4.289], [3.853, 5.177, 3.877], [6.061, 0.889, 7.869], [1.382, 8.761, 5.216], [2.592, 5.45, 1.172], [4.296, 9.542, 6.313], [4.174, 3.041, 7.594], [2.914, 7.215, 6.792], [7.891, 4.932, 9.694], [9.695, 8.185, 0.077], [5.743, 3.347, 2.684], [7.297, 7.294, 0.346], [0.469, 3.477, 0.861], [3.767, 0.361, 8.737], [0.574, 9.936, 7.689], [2.585, 1.47, 6.686], [5.49, 8.007, 8.36], [7.478, 6.473, 5.617], [1.084, 3.161, 8.403], [8.173, 6.97, 8.149], [8.624, 2.227, 6.891], [6.14, 4.03, 5.058], [0.258, 2.001, 2.77], [5.218, 5.846, 0.085], [5.917, 5.152, 7.875], [2.282, 0.673, 4.165], [8.976, 0.181, 1.504], [9.795, 0.587, 5.122], [0.575, 5.576, 9.42], [0.879, 2.793, 5.478], [8.561, 2.317, 9.331], [4.119, 8.988, 3.579], [5.989, 9.905, 0.438], [1.039, 8.675, 2.602], [6.387, 6.205, 3.055], [2.121, 4.888, 6.077], [8.274, 2.947, 1.66], [5.445, 0.953, 2.926], [4.922, 6.571, 5.724], [7.625, 1.427, 4.508], [8.081, 9.836, 9.167], [3.671, 0.533, 1.299], [9.333, 5.774, 1.822], [6.516, 9.06, 4.878], [2.172, 6.926, 3.895], [2.504, 7.603, 9.408]], "Ti": [[1.227, 0.28, 6.017], [4.471, 2.288, 1.652], [9.338, 8.793, 8.107], [7.689, 9.192, 0.787], [1.827, 6.589, 8.154], [9.176, 6.238, 0.046], [1.715, 2.319, 3.697], [2.373, 3.279, 7.098], [9.562, 4.056, 2.483]]}}, "structure_relaxed_by_dft": {"cubic_cell_side_angstrom": 10.09, "positions_angstrom": {"Al": [[2.43, 5.427, 2.898], [9.728, 1.789, 0.938], [0.318, 7.702, 4.112], [2.4, 8.972, 3.722], [3.554, 6.587, 0.252], [4.517, 7.966, 6.786], [8.129, 9.848, 4.986], [6.193, 5.395, 6.136], [1.825, 4.156, 10.021], [5.936, 6.929, 1.505], [7.114, 7.577, 4.073], [5.481, 4.772, 3.605], [2.74, 1.027, 9.958], [9.03, 2.291, 5.245], [7.829, 0.98, 7.916], [0.379, 4.601, 5.211], [8.976, 6.354, 6.547], [4.39, 1.262, 7.034], [0.408, 9.285, 1.117], [4.989, 10.034, 4.667], [7.429, 3.189, 0.145], [9.305, 3.493, 8.157], [6.103, 2.29, 4.165], [6.47, 6.608, 8.84], [4.743, 4.192, 8.918], [4.931, 9.461, 1.983], [3.169, 6.159, 5.292], [5.412, 9.782, 8.91]], "O": [[1.064, 0.645, 0.34], [4.971, 1.611, 5.334], [9.969, 6.283, 4.998], [9.495, 4.694, 6.839], [1.143, 4.397, 3.471], [4.384, 7.782, 1.288], [3.067, 5.095, 8.83], [3.091, 2.777, 0.116], [3.142, 2.857, 2.723], [8.755, 8.39, 4.063], [8.246, 9.578, 6.791], [5.69, 3.109, 10.073], [0.26, 7.331, 7.357], [6.635, 8.478, 2.339], [8.982, 3.811, 4.279], [3.822, 5.123, 3.902], [6.071, 0.944, 7.835], [1.337, 8.741, 5.202], [2.577, 5.425, 1.192], [4.243, 9.572, 6.256], [4.124, 3.089, 7.582], [2.906, 7.239, 6.769], [8.25, 4.538, 9.378], [9.652, 8.116, 0.07], [5.711, 3.331, 2.683], [7.267, 7.141, 0.326], [0.469, 3.443, 0.86], [3.798, 0.396, 8.709], [0.557, 9.912, 7.715], [2.559, 1.478, 6.705], [5.455, 8.047, 8.298], [7.453, 6.503, 5.592], [1.05, 3.246, 8.405], [8.14, 6.905, 8.136], [8.563, 2.322, 6.978], [6.139, 4.034, 5.057], [0.257, 1.956, 2.745], [5.206, 5.807, 0.056], [5.933, 5.18, 7.854], [2.285, 0.655, 4.174], [8.966, 0.121, 1.466], [9.766, 0.633, 5.176], [0.637, 5.605, 9.409], [0.887, 2.809, 5.48], [8.599, 2.053, 9.395], [4.113, 8.944, 3.556], [5.985, 9.856, 0.473], [1.042, 8.636, 2.587], [6.353, 6.173, 3.057], [2.101, 4.91, 6.08], [8.23, 2.897, 1.675], [5.432, 0.934, 2.947], [4.908, 6.571, 5.708], [7.605, 1.457, 4.554], [7.929, 9.664, 9.12], [3.67, 0.532, 1.296], [9.21, 5.689, 1.735], [6.481, 9.066, 4.863], [2.184, 6.917, 3.895], [2.467, 7.644, 9.401]], "Ti": [[1.23, 0.273, 6.036], [4.45, 2.274, 1.661], [9.297, 8.744, 8.091], [7.692, 9.082, 0.801], [1.829, 6.622, 8.129], [9.144, 6.149, 10.06], [1.693, 2.292, 3.7], [2.314, 3.278, 7.076], [9.512, 3.994, 2.468]]}}, "run_times": ["melt and quench on the learned potential PET-MAD-S 1.6 (with VASP's single points, to correct its pressure), 6 runs (97 to 102 atoms): 4,474 to 6,767 s each on 4 vCPUs (AMD EPYC).", "r²SCAN+rVV10 relaxation in VASP, 6 runs (97 to 102 atoms): 310 to 1,076 s each on 16 vCPUs (AMD EPYC).", "r²SCAN response to a field in VASP, 4 runs (97 to 102 atoms): 713 to 1,248 s each on 16 vCPUs (AMD EPYC).", "r²SCAN+rVV10 force constants in VASP, 4 runs (97 to 102 atoms): 474 to 1,117 s each on 16 vCPUs (AMD EPYC, Intel Xeon).", "r²SCAN+rVV10 elastic constants in VASP, 6 runs (97 to 102 atoms): 678 to 1,417 s each on 16 vCPUs (AMD EPYC).", "HSE06 levels in VASP, 4 runs (97 to 102 atoms): 96 to 188 s each on 16 vCPUs (AMD EPYC, Intel Xeon).", "r²SCAN optical spectrum in VASP, 4 runs (97 to 102 atoms): 325 to 619 s each on 16 vCPUs (AMD EPYC)."]}